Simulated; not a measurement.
{"material": "amorphous In₄₆Sn₂₈Zn₁₈Ga₈ oxide", "family": "amorphous oxide semiconductors", "design": {"base": "In", "second": "Ga", "second_percent": 8, "third": "Zn", "third_percent": 18, "fourth": "Sn", "fourth_percent": 28}, "nominal_atomic_percent": {"Ga": 3.14, "In": 18.04, "O": 60.78, "Sn": 10.98, "Zn": 7.06}, "method": "One cell of this glass, which learned potentials quenched from the melt and DFT then relaxed. One cell's values scatter about the glass's. Springs kept the hot anions from pairing. So fast a quench leaves more disorder than a real glass has, and the composition may really crystallise or unmix. VASP then calculated the cells in r²SCAN+rVV10 at one k-point, without spin. A cell counts as relaxed if no force is over 0.15 eV/Å. A learned potential proposes how the ions follow a strain or a field, and directions in which it slides are pinned. That can leave one cell's modulus a fifth too high. The moduli are Voigt's averages, an upper bound. Neighbours are counted within 1.32 times the cation's usual distance to its three nearest anions, and their means are over the cations. The mean bond length averages each kind of bond's median. The formation energy is from the elements' crystals and molecules, whose runs had their own cutoff and k-meshes, with no correction. The electrons' responses are plain r²SCAN's. ε∞ is from our DFT code, by perturbation theory on a 3×3×3 mesh, with the cells as VASP had relaxed them. The ions' part of κ is VASP's, with Born charges from a finite field at one k-point. The spectrum is VASP's, of independent electrons on a 3×3×3 mesh, with the empty bands raised by HSE06's shift. Tauc's line is fitted where α is 30,000 to 200,000 per cm, and no gap is given where it ends well below the cells' lowest transitions. The index is at 633 nm, from our DFT code's ε∞, with that spectrum's dispersion.", "check_against_measurements": {"summary": "Against measurements on dense films and bulk glasses of oxides and oxynitrides, this method's mean error, and its root-mean-square error in a change, were: density 1% low and 5% (45 cases); Young's modulus 18% low and 21% (29 cases); index 1% high and 3% (34 cases); dielectric constant κ 3% low and 37% (76 cases); Tauc gap 13% low and 23% (31 cases, and 1 with no value). Over amorphous materials of all sorts, they were 1% high and 2% for 50 bond lengths, and 1% high and 13% for 53 coordination numbers. No formation energy or thermal conductivity was compared. Those cases had ε∞ from VASP's finite field at one k-point, so the index and κ with our DFT code's ε∞ haven't been compared with measurements.", "properties": {"density": {"bar": "met", "least_change_taken_as_resolved": "12%"}, "Young's modulus": {"bar": "missed, with an error in a change of 21% (23% among films), against a bar of 11% and 64% for predicting no change", "least_change_taken_as_resolved": "26%"}, "refractive index": {"bar": "missed, with an error in a change of 4.1% among films, against a bar of 3.5% and 19% for predicting no change", "least_change_taken_as_resolved": "7%"}, "dielectric constant κ": {"bar": "missed, with an error in a change of 37% (45% among films), against a bar of 15% and 90% for predicting no change", "least_change_taken_as_resolved": "57%"}, "mean bond length": {"bar": "missed, with an error in a change of 2.7% among films, against a bar of 2% and 22% for predicting no change", "least_change_taken_as_resolved": "4%"}, "mean coordination number": {"bar": "missed, with an error in a change of 13% (15% among films), against a bar of 10% and 69% for predicting no change", "least_change_taken_as_resolved": "17%"}}}, "atoms_in_the_cell": {"Ga": 3, "In": 17, "O": 59, "Sn": 11, "Zn": 7}, "density_g_per_cm3": 6.653, "youngs_modulus_gpa": 124.355, "mean_coordination": 5.5, "mean_bond_length_angstrom": 2.098, "formation_energy_ev_per_atom": -1.767, "static_dielectric_constant": 16.137, "refractive_index": 2.171, "bulk_modulus_gpa": 114.177, "shear_modulus_gpa": 47.158, "electronic_dielectric_constant": 4.442, "hse06_gap_between_levels_at_gamma_ev": 2.179, "failures": [], "structure_from_the_learned_potential": {"cubic_cell_side_angstrom": 10.707, "positions_angstrom": {"Ga": [[3.774, 10.204, 3.157], [7.217, 8.36, 9.083], [2.871, 5.096, 5.986]], "In": [[10.604, 5.311, 4.092], [2.479, 2.278, 8.148], [4.645, 4.528, 0.04], [5.249, 7.519, 0.984], [0.596, 1.146, 2.061], [5.815, 6.478, 6.79], [3.22, 2.339, 5.075], [7.694, 4.92, 9.239], [5.614, 2.94, 3.239], [9.077, 8.018, 1.973], [6.592, 8.877, 3.976], [3.324, 1.535, 0.348], [9.416, 10.52, 9.849], [0.624, 4.286, 10.667], [4.45, 9.721, 8.808], [2.09, 6.93, 2.039], [1.17, 9.958, 7.703]], "O": [[2.943, 8.007, 0.191], [10.271, 6.209, 6.151], [8.69, 8.449, 10.567], [1.559, 2.603, 0.809], [4.09, 2.831, 9.444], [0.849, 3.36, 8.709], [2.706, 8.75, 3.421], [9.162, 4.069, 10.665], [4.154, 3.19, 1.648], [4.348, 1.148, 3.896], [8.958, 4.164, 7.666], [2.648, 0.133, 1.716], [0.464, 8.368, 1.988], [9.098, 1.789, 5.607], [8.262, 7.002, 8.212], [7.169, 7.205, 5.314], [4.824, 9.497, 4.972], [1.94, 5.816, 7.373], [6.595, 3.283, 10.164], [7.497, 10.436, 5.21], [2.592, 0.339, 9.113], [0.229, 5.926, 9.308], [1.8, 1.235, 6.35], [6.833, 7.283, 2.515], [9.252, 5.993, 2.572], [1.597, 9.144, 5.859], [10.252, 0.628, 8.093], [9.503, 8.191, 4.24], [3.496, 3.494, 6.743], [9.685, 9.236, 6.851], [5.241, 9.501, 2.215], [7.95, 9.791, 2.415], [3.068, 8.415, 7.952], [6.961, 4.134, 2.012], [0.175, 10.664, 0.473], [0.757, 8.543, 9.263], [5.183, 0.627, 10.399], [5.876, 4.897, 4.319], [10.695, 0.099, 3.953], [4.973, 0.668, 7.545], [3.111, 4.363, 4.247], [1.556, 2.268, 3.64], [1.058, 5.069, 1.944], [6.03, 6.034, 10.269], [8.59, 4.48, 4.713], [6.023, 8.973, 10.432], [6.415, 4.634, 7.43], [6.292, 2.387, 5.182], [7.721, 10.084, 8.562], [9.422, 2.098, 2.463], [7.942, 0.986, 0.013], [4.051, 6.57, 5.679], [7.447, 1.905, 7.631], [2.74, 5.346, 10.198], [4.074, 6.168, 1.995], [1.398, 6.731, 4.114], [6.766, 1.483, 2.252], [0.606, 3.84, 5.644], [5.77, 8.191, 7.912]], "Sn": [[7.668, 3.447, 6.218], [0.138, 4.784, 7.482], [2.19, 6.979, 9.135], [8.947, 7.602, 6.134], [0.749, 8.769, 4.098], [8.089, 2.762, 1.062], [7.487, 5.531, 3.36], [0.301, 1.839, 5.146], [6.564, 10.558, 1.048], [5.881, 1.889, 8.897], [8.564, 0.241, 6.933]], "Zn": [[3.374, 8.435, 5.809], [4.335, 5.89, 3.831], [2.375, 3.729, 2.429], [8.486, 0.693, 3.586], [5.643, 0.537, 5.654], [1.611, 9.427, 0.464], [9.854, 7.469, 9.398]]}}, "structure_relaxed_by_dft": {"cubic_cell_side_angstrom": 10.671, "positions_angstrom": {"Ga": [[3.762, 10.164, 3.154], [7.18, 8.321, 9.051], [2.844, 5.087, 5.943]], "In": [[10.572, 5.258, 4.052], [2.472, 2.264, 8.136], [4.644, 4.528, 0.064], [5.202, 7.517, 0.971], [0.591, 1.142, 2.06], [5.792, 6.44, 6.762], [3.217, 2.328, 5.074], [7.671, 4.915, 9.212], [5.588, 2.936, 3.238], [9.054, 8.003, 1.955], [6.577, 8.845, 3.963], [3.321, 1.535, 0.356], [9.376, 10.476, 9.818], [0.616, 4.263, 10.634], [4.433, 9.689, 8.787], [2.086, 6.893, 2.024], [1.166, 9.933, 7.676]], "O": [[2.968, 7.987, 0.181], [10.228, 6.175, 6.114], [8.645, 8.412, 10.527], [1.549, 2.584, 0.795], [4.072, 2.846, 9.41], [0.848, 3.352, 8.684], [2.711, 8.686, 3.404], [9.131, 4.072, 10.634], [4.147, 3.167, 1.64], [4.328, 1.152, 3.875], [8.927, 4.15, 7.639], [2.63, 0.124, 1.71], [0.473, 8.325, 1.968], [9.065, 1.785, 5.586], [8.228, 6.965, 8.174], [7.151, 7.162, 5.285], [4.809, 9.464, 4.941], [1.926, 5.819, 7.345], [6.569, 3.291, 10.142], [7.476, 10.381, 5.209], [2.575, 0.322, 9.124], [0.23, 5.912, 9.291], [1.798, 1.206, 6.347], [6.78, 7.259, 2.505], [9.219, 5.988, 2.551], [1.585, 9.101, 5.842], [10.217, 0.65, 8.072], [9.469, 8.173, 4.224], [3.477, 3.493, 6.732], [9.656, 9.201, 6.861], [5.226, 9.476, 2.196], [7.932, 9.763, 2.4], [3.071, 8.375, 7.919], [6.919, 4.145, 1.999], [0.139, 10.614, 0.498], [0.759, 8.526, 9.242], [5.174, 0.647, 10.37], [5.877, 4.873, 4.346], [10.661, 0.088, 3.951], [4.922, 0.677, 7.52], [3.137, 4.328, 4.214], [1.553, 2.254, 3.637], [1.037, 5.041, 1.941], [6.013, 6.046, 10.214], [8.574, 4.435, 4.671], [5.994, 8.962, 10.389], [6.38, 4.599, 7.417], [6.27, 2.365, 5.165], [7.675, 10.057, 8.53], [9.396, 2.119, 2.457], [7.917, 1.001, 10.67], [4.04, 6.549, 5.645], [7.417, 1.899, 7.607], [2.743, 5.33, 10.161], [4.065, 6.117, 1.968], [1.396, 6.678, 4.11], [6.748, 1.485, 2.257], [0.626, 3.818, 5.634], [5.743, 8.17, 7.859]], "Sn": [[7.636, 3.439, 6.193], [0.136, 4.771, 7.457], [2.186, 6.956, 9.104], [8.92, 7.58, 6.113], [0.755, 8.72, 4.078], [8.055, 2.768, 1.06], [7.463, 5.525, 3.352], [0.306, 1.816, 5.141], [6.551, 10.535, 1.042], [5.852, 1.902, 8.866], [8.532, 0.247, 6.917]], "Zn": [[3.372, 8.405, 5.788], [4.352, 5.871, 3.805], [2.37, 3.712, 2.422], [8.455, 0.702, 3.585], [5.62, 0.525, 5.643], [1.621, 9.419, 0.436], [9.82, 7.453, 9.35]]}}, "run_times": ["r²SCAN response to a field in our DFT code, 4 runs (97 to 102 atoms): 28 to 32 s each on one H100."]}